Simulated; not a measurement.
{"formula": "Ba2AgAl", "space_group": "R3m", "property": "one free layer's structure and bands, and the energy to peel it off the crystal", "method": {"name": "r²SCAN+rVV10", "program": "dft", "known_error": "In our tests its exfoliation energies lay within the wide scatter of measurements for three crystals and 35% under the one measurement for a fourth, and of gapless layers only graphene has been compared, whose work function it put 0.3 eV too low."}, "notes": ["The layer's values leave out spin–orbit coupling.", "The layer was relaxed with about 14 Å of vacuum between its images, keeping its symmetry, and wasn't tested for distortions or unstable vibrations. Its cell is converged to about 0.3% by its stress, with any steps made between relaxations in fixed cells.", "The space group and the ground state are the bulk crystal's, as are the sizes of the errors in the later notes, though their warnings about the method hold for the layer too.", "The remaining notes are on the crystal's structure and ground state.", "r²SCAN+rVV10 can give a metal moments that are too large, or that the real one lacks, and can choose the wrong order."], "caution": "Some of these results are doubtful; see the notes after them.", "structure": {"free_layer": {"layer_group_in_its_standard_setting": "p-6m2", "cell": {"a": 4.782, "b": 4.782, "gamma": 120.0}, "columns": ["element", "x", "y", "height_Å"], "atoms": [["Ba", 0.0, 0.0, -2.076], ["Ba", 0.0, 0.0, 2.076], ["Ag", 0.3333, 0.6667, 0.0], ["Al", 0.6667, 0.3333, 0.0]], "relaxed_in": "r²SCAN+rVV10"}, "bulk_crystal": {"cell": {"a": 4.755, "c": 24.969}, "sites": [["Ba", "3a", 0, 0, 0], ["Ba", "3a", 0, 0, 0.1714], ["Ag", "3a", 0, 0, 0.4188], ["Al", "3a", 0, 0, 0.7524]], "relaxed_in": "r²SCAN+rVV10", "starting_structure": "a calculated one from the Alexandria database"}}, "values": {"exfoliation_energy_meV_per_Å2": 25.5, "exfoliation_energy_meV_per_atom": 125, "layer_band_gap_eV": 0.0, "layer_states_at_fermi_level_per_eV_per_atom": 0.19, "layer_band_overlap_eV": 0.27, "layer_work_function_eV": 2.38, "layer_magnetic_order": "none", "layer_thickness_between_outermost_nuclei_Å": 4.15, "layer_strain_when_freed_percent": 0.6, "layer_spacing_in_the_crystal_Å": 8.32, "shortest_contact_between_layers_Å": 4.89}, "ground_state": {"method": "r²SCAN+rVV10", "program": "dft", "energy_above_hull_meV_per_atom": 66, "magnetic_order": "ferromagnetic", "kind_of_order_is_decided_in_this_method": false}, "notes_on_the_results": {"notes": ["Those differ slightly, which adds to the error of any difference between the runs, and can by itself fail a check.", "The layer's bands overlap only slightly, and the method makes gaps too narrow, so the real layer may have one.", "The crystal's moments died in the free layer, and its values are without them. A run can lose moments even where they would lower its energy, so the layer may still be magnetic.", "The shortest contact between the crystal's layers is Ba–Ba, which may be partly a chemical bond, unlike those in the van der Waals crystals of our tests.", "The remaining notes are on the crystal's structure and ground state.", "The magnetic order is undecided, since no order with opposed spins was tried."]}, "run_times": {"this_property": ["r²SCAN+rVV10 single point, 2 runs (4 atoms, 1,152 k-points, spin-polarised): 55 to 80 s each on 16 vCPUs (AMD EPYC).", "r²SCAN+rVV10 single point, 5 runs (4 atoms, 144 k-points, cell with vacuum): from 21 s to 90 s (spin-polarised) on 4 vCPUs (AMD EPYC), summing to 5.3 min.", "r²SCAN+rVV10 relaxation in a fixed cell, 3 runs (4 atoms, 144 k-points, cell with vacuum): from 44 s (3 steps) to 54 s (4 steps) on 4 vCPUs (AMD EPYC), summing to 2.5 min.", "r²SCAN+rVV10 single point with band energies, 2 runs (4 atoms, 144 k-points, cell with vacuum): 34 s (bands at 60 k-points) and 38 s (bands at 78 k-points) on 4 vCPUs (AMD EPYC).", "r²SCAN+rVV10 single point with band energies (4 atoms, 144 k-points, bands at 206 k-points, cell with vacuum): 24 s on 16 vCPUs (AMD EPYC).", "Together these used 78 vCPU-minutes."]}}